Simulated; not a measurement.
{"formula": "Hf2CP", "space_group": "P6_3/mmc", "property": "optical response and colour of a metal", "method": {"name": "r²SCAN", "program": "dft", "known_error": "In our tests on 21 metals, its reflectance near 633 nm missed the measured one by 4 percentage points in the median, but by 19 to 28 in copper, TiN and AuAl₂, and in an earlier test by 38 in VN."}, "notes": ["The spectrum is that of independent particles, without local fields or spin–orbit coupling. The free electrons' damping isn't calculated, but taken as 0.1 eV. The transitions between bands are smeared by 0.1 eV, and their lifetimes, which would smooth peaks and dips, are left out.", "A reflectance is a flat surface's at normal incidence, and the colour is that of its mirror reflection in daylight. They and ε are means over polarisations. The film is free-standing and has that mean ε, and the sunlight is AM1.5G. The sphere is far smaller than the wavelength, and a value for a range is a mean over photon energy. The dip is the lowest clear local minimum from 390 to 750 nm, and its place is only rough.", "The lowest plasmon is taken as the first energy at which ε₁ rises through zero with an ε₂ under 2, or under 5 if that zero is sharp. The strongest peak of energy loss can lie far higher. Over 8 eV ε₁ often grazes zero, so the plasmon can be many eV wide, and another zero could have counted. Its energy hasn't been tested against measurement."], "structure": {"cell": {"a": 3.422, "c": 11.964}, "sites": [["Hf", "4f", "1/3", "2/3", 0.6046], ["C", "2a", 0, 0, 0], ["P", "2c", "1/3", "2/3", 0.25]], "relaxed_in": "r²SCAN", "starting_structure": "a calculated one, made by putting other elements into a structure from the Materials Project or the Crystallography Open Database and relaxing it with the learned potential PET-OMat"}, "values": {"unscreened_plasma_energy_of_free_electrons_eV": 4.53, "least_unscreened_plasma_energy_over_polarisations_eV": 2.16, "polarisation_of_plasmon_and_onset": "across c", "lowest_plasmon_eV": 20.46, "interband_onset_eV": null, "reflectance_percent": {"450 nm": 41, "550 nm": 40, "633 nm": 43, "650 nm": 43}, "permittivity_at_633_nm": {"ε1": 9.4, "ε2": 14}, "dip_in_reflectance": {"wavelength_nm": 510, "reflectance_percent": 38}, "interband_ε2": {"0.5 eV": 12, "0.75 eV": 5.8, "1 eV": 5.2, "1.25 eV": 7.6, "1.5 eV": 10, "2 eV": 14, "3 eV": 18, "5 eV": 8.9}, "colour_CIELAB": {"L*": 70, "a*": 4, "b*": -1, "C*": 4}, "sunlight_absorbed_by_an_opaque_piece_percent": 52, "daylight_through_a_10_nm_film_percent": 32, "width_of_hyperbolic_range_eV": 0.6, "absorption_of_a_small_sphere_in_water_um2_per_um3": {"400 to 700 nm": 12, "700 to 1350 nm": 8.4}, "mean_interband_ε2_from_800_to_2500_nm": 7.3}, "ground_state": {"method": "r²SCAN", "program": "dft", "energy_above_hull_meV_per_atom": 25, "magnetic_order": "none"}, "notes_on_the_results": {"notes": ["The free electrons' plasma energy is 4.53 eV (5.3 across c and 2.2 along c). The plasmon is given for light polarised across c, where the crystal conducts best. That polarisation's ε₁ first rises through zero at 1.40 eV, but with an ε₂ of 8.6 that is too damped to count as a plasmon. The lowest zero that is sharp, or has little loss, is the plasmon at 20.46 eV.", "Up to 8 eV, the mean ε₂ of the transitions between bands has local peaks of 18 at 3.0 eV and 13 at 3.9 eV. For light polarised across c, the ε₂ of the transitions between bands is already over 1 at 0.3 eV, the lowest energy that is looked at, so no onset is given. A clear window, in which it stays under 1 just above the plasmon, is looked for only where the plasmon lies under 5 eV.", "At 633 nm, by axis, ε is 3.4 + 11i across c and 21 + 20i along c. Depending on the polarisation, it reflects 39% across c and 50% along c, a contrast of 11 points.", "Between 0.5 and 5 eV, a small sphere of it in water absorbs with its most prominent peak at 1.31 eV, where its cross-section for each volume is 12 μm² per μm³ and ε is −2.4 + 8.3i for the polarisation that absorbs most. By 5 eV that cross-section has risen further, to 44. The sphere's plasmon needs ε₁ near −3.5 and a small ε₂.", "From 0.52 eV to 1.12 eV the crystal is hyperbolic: ε₁ is negative for one polarisation and positive for another, and in both larger in size than ε₂. The loss matters least at 0.68 eV, where ε is −49 + 17i across c and 13 + 4.5i along c. Its lower end is set by the positive ε₁, and just beyond it ε is 5.4 + 5.8i along c. Its upper end is set by the negative ε₁, and just beyond it ε is −8.5 + 8.8i across c."]}, "run_times": {"this_property": ["r²SCAN single point with independent-particle optics (8 atoms, 676 k-points, 58 empty bands): 21 min on 4 vCPUs (AMD EPYC)."]}}